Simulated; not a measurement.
{"formula": "Ba6Pb2NF", "space_group": "Fm-3m", "property": "relaxed structure and formation energy", "method": {"name": "r²SCAN+rVV10", "program": "dft"}, "notes": ["A learned potential took the relaxation's first steps, and DFT finished it. No distortion of lower symmetry was looked for, except any that an order of spins or orbitals brings, so the crystal may be unstable against one.", "The hull is built from a list of measured and predicted phases of these elements, in the same method. Most of those were relaxed by a learned potential and then loosely by DFT, which in a few left the potential's cell as it was.", "Without spin–orbit coupling, which lowers free atoms of Tl, Pb, Bi and Po, the cohesive energy is too high.", "The states at the Fermi level are averaged over about 0.1 eV.", "The formation energy is relative to bcc Ba, fcc Pb, N₂ molecules and F₂ molecules.", "Our list of phases has no other structure of this formula, so none was compared."], "caution": "Some of these results are doubtful; see the notes after them.", "structure": {"cell": {"a": 11.029}, "sites": [["Ba", "24e", 0.2424, 0, 0], ["Pb", "8c", 0.25, 0.25, 0.25], ["N", "4a", 0, 0, 0], ["F", "4b", 0.5, 0.5, 0.5]], "relaxed_in": "r²SCAN+rVV10", "before_relaxation": {"source": "a calculated one from the Alexandria database", "space_group": "Fm-3m", "cell": {"a": 11.242}, "sites": [["Ba", "24e", 0.242, 0, 0], ["Pb", "8c", 0.25, 0.25, 0.25], ["N", "4a", 0, 0, 0], ["F", "4b", 0.5, 0.5, 0.5]]}}, "values": {"formation_energy_eV_per_atom": -1.325, "energy_above_hull_meV_per_atom": 0, "cohesive_energy_eV_per_atom": 3.85, "band_gap_eV": 0.0, "states_at_fermi_level_per_eV_per_atom": 0.02, "unenhanced_sommerfeld_coefficient_mJ_per_K2_per_mol_of_atoms": 0.05, "density_g_per_cm3": 6.3, "volume_Å3_per_atom": 33.54, "magnetic_order": "none", "formation_energy_with_spin_orbit_eV_per_atom": -1.333, "band_gap_with_spin_orbit_eV": 0.0, "states_at_fermi_level_with_spin_orbit_per_eV_per_atom": null, "dimensions_of_bonding": 3, "is_polar": false, "nearest_neighbours_Å": {"Ba–N": 2.67, "Ba–F": 2.84, "Ba–Pb": 3.9}, "neighbours": {"Ba": "1 N at 2.67 Å, 1 F at 2.84 Å (N–Ba–F 180°), 4 Ba at 3.78 Å and 4 Pb at 3.90 Å", "Pb": "12 Ba at 3.90 Å [cuboctahedron]", "N": "6 Ba at 2.67 Å [NBa₆ octahedron]", "F": "6 Ba at 2.84 Å [FBa₆ octahedron]"}, "lowest_mixture_of_other_formulas": [{"formula": "Ba9Pb3N2", "space_group": "P-3m1", "share_of_atoms": 0.7, "formation_energy_eV_per_atom": -0.771, "structure_is_from": "Alexandria"}, {"formula": "BaF2", "space_group": "Fm-3m", "share_of_atoms": 0.15, "formation_energy_eV_per_atom": -4.222, "structure_is_from": "the Materials Project"}, {"formula": "Ba2Pb", "space_group": "Pnma", "share_of_atoms": 0.15, "formation_energy_eV_per_atom": -0.746, "structure_is_from": "the Materials Project"}], "energy_above_that_mixture_meV_per_atom": -40}, "notes_on_the_results": {"notes": ["The values with spin–orbit coupling rest on a further run, with no atom moved. All the others leave it out. The states vary steeply with energy near the Fermi level, so their average can be far from the density at that level itself.", "The relaxed crystal is itself among the listed phases, one from OQMD.", "No moments survive from a start with parallel spins.", "It has no gap, as the valence and conduction bands overlap, by at least 0.21 eV.", "With spin–orbit coupling any gap is at most 0.02 eV.", "Its bands, in r²SCAN+rVV10, touch or overlap only slightly, and that functional can close a real gap."], "on_the_method": {"known_error": "On compounds with a large volume per atom in our tests, it missed measured formation enthalpies by 0.06 eV per atom and volumes by 1.7% on average. Its competing phases and elements may have used any of our builds. Put on one zero, their energies agreed within 0.13 meV per atom in nine of ten, but about one magnetic run in fifty ended in another state."}}, "run_times": {"relaxation_and_ground_state": ["The learned potential PET-MAD, first guess at the structure, which DFT may not use (10 atoms): 24 s on 4 vCPUs (AMD EPYC).", "r²SCAN+rVV10 single point, 4 runs (10 atoms): from 7 s (5×5×5 k-mesh, light settings) to 15 s (3×3×3 k-mesh, spin-polarised) on 4 vCPUs (Intel Xeon), summing to 45 s.", "r²SCAN+rVV10 relaxation (10 atoms, 5×5×5 k-mesh, 5 steps): 10 s on 16 vCPUs (Intel Xeon).", "r²SCAN+rVV10 single point with band energies, 2 runs (10 atoms, 5×5×5 k-mesh): 5 s (bands at 47 k-points) and 14 s (bands at 97 k-points) on 16 vCPUs (Intel Xeon).", "r²SCAN+rVV10 single point with band energies, 2 runs (10 atoms, 5×5×5 k-mesh): 10 s (bands at 8 k-points) and 10 s (bands at 6 k-points) on 4 vCPUs (Intel Xeon).", "r²SCAN+rVV10 single point with density of states (10 atoms, 4×4×4 k-mesh, 8×8×8 k-mesh for the density of states): 22 s on 4 vCPUs (Intel Xeon).", "r²SCAN+rVV10+SOC single point with density of states (10 atoms, 4×4×4 k-mesh, 8×8×8 k-mesh for the density of states): 92 s on 16 vCPUs (Intel Xeon).", "r²SCAN+rVV10+SOC single point with band energies, 2 runs (10 atoms, 4×4×4 k-mesh): 10 s (bands at 9 k-points) and 17 s (with a search for the band edges over many further k-points) on 16 vCPUs (Intel Xeon).", "Together these used 47 vCPU-minutes."]}}